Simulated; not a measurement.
{"formula": "CuAlBr3Cl", "space_group": "P1", "property": "orbital make-up of the electronic states", "method": {"name": "r²SCAN+rVV10, with Löwdin's projections of the states", "program": "our DFT code", "known_error": "In our tests on 61 crystals, our DFT code and VASP agreed within 0.05 eV on a centre and 1 point on a share nine times in ten, but another choice of orbitals often changes a share by 10 to 60% of itself, and typically moves a centre by 0.1 eV, or by 0.3 for an early metal's d and 0.7 for a metal's p."}, "notes": ["Our DFT code projects the states on free atoms' orbitals, made orthogonal by Löwdin's method, and our own script averages over energy, so counts and shares are approximate.", "A shell's centre is the mean energy of the middle 80% of its filled states, over all its element's atoms, and its marks are the means around their 10% and 90% points. Its count includes its share of the bonds, so a formally empty shell has one too.", "Energies are from the valence-band top, and states are counted down to −12 eV, or −17 for Al 3p, Br 4p and Cl 3p. A shell may have gaps between its marks, so its centre is a mean and needn't be a level. Weight in a distant band can pull a mark far out, and the centre too.", "The shares of the highest filled and the lowest empty state are means over any states that are degenerate with them. Those within 0.3 eV can differ, since a flatter band nearby can outweigh that state.", "These states are calculated without spin–orbit coupling, which would split Br 4p.", "The remaining notes are on the crystal's structure and ground state.", "r²SCAN binds monovalent Cu in halides too weakly against divalent Cu and the metal, by 0.3 to 0.5 eV for each Cu atom in our tests against measurement. So it makes the real CuCl, CuBr and CuI unstable, and halides with less Cu too stable.", "r²SCAN+rVV10 puts Cu's and Ag's filled d levels too high, so such a compound's gap is typically 1 to 2 eV too narrow, and can close."], "caution": "Some of these results are doubtful; see the notes after them.", "structure": {"cell": {"a": 5.53, "b": 5.552, "c": 6.504, "alpha": 115.27, "beta": 114.69, "gamma": 89.6}, "sites": [["Cu", "1a", 0, 0, 0], ["Al", "1a", 0.2425, 0.7565, 0.5098], ["Br", "1a", 0.3744, 0.3961, 0.2604], ["Br", "1a", 0.6011, 0.1299, 0.7543], ["Br", "1a", 0.8692, 0.8694, 0.2582], ["Cl", "1a", 0.1369, 0.647, 0.748]], "relaxed_in": "r²SCAN+rVV10", "starting_structure": "a calculated one from the Open Quantum Materials Database"}, "values": {"filled_shells": {"Cu 3d": {"electrons_per_atom": 9.9, "centre_eV": -0.43, "lower_mark_eV": -2.4, "upper_mark_eV": -0.1}, "Al 3p": {"electrons_per_atom": 1.5, "centre_eV": null, "lower_mark_eV": null, "upper_mark_eV": -3.1}, "Br 4p": {"electrons_per_atom": 5.4, "centre_eV": -3.37, "lower_mark_eV": -5.2, "upper_mark_eV": -1.7}, "Cl 3p": {"electrons_per_atom": 5.5, "centre_eV": -4.12, "lower_mark_eV": -6.0, "upper_mark_eV": -2.5}}, "shares_within_0.3_eV_of_the_valence_band_top_percent": {"Cu 3d": 80, "Br 4p": 14, "Cl 3p": 3, "Al 3p": 1, "the rest": 2}, "shares_within_0.3_eV_of_the_conduction_band_bottom_percent": {"Br 4p": 14, "Cl 3p": 3, "Al 3p": 1, "the rest": 82}, "shares_of_the_highest_filled_state_percent": {"Cu 3d": 78, "Br 4p": 16, "Cl 3p": 5, "the rest": 1}, "shares_of_the_lowest_empty_state_percent": {"Br 4p": 12, "Cl 3p": 3, "the rest": 85}}, "ground_state": {"method": "r²SCAN+rVV10", "program": "our DFT code", "energy_above_hull_meV_per_atom": 14, "magnetic_order": "none"}, "notes_on_the_results": {"notes": ["Part of Al 3p lies far down, among the s bands, which pull its lower mark down to −15.9 eV, and can pull its centre too, which comes out at −8.38 eV, so neither is given as a value.", "The rest of the states lies in shells that aren't named, such as most elements' outer s, or in no orbital, as between the atoms. At the conduction-band bottom it is so large that the named shells are a poor description. Most metals' empty p shells aren't projected on, so their neighbours' counts and shares take in part of that weight."]}, "run_times": {"this_property": ["Our DFT code, r²SCAN+rVV10 single point with density of states (6 atoms, 5×5×5 k-mesh, 1,452-point k-mesh for the density of states): 24 s on 16 vCPUs (AMD EPYC)."]}}